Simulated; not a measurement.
{"material": "amorphous SiO₂/largely crystalline HfO₂ with an oxide layer of 75% Sm and 25% Ta", "family": "dipole layers between amorphous silica and largely crystalline hafnia", "design": {"dopant": "Sm", "codopant": "Ta", "share": 25}, "added_cations_1e14_per_cm2": {"Sm": 5.44, "Ta": 1.81}, "method": "Learned potentials made this structure. NEP89 quenched the two films, and PET-MAD relaxed them, and then, with every mass set to 25 u, melted the middle of the stack at 5000 K, held it at 3200 K for 4.5 ps, cooled it to 1400 K in 9 ps and then to 100 K, and relaxed it. r²SCAN in our DFT code at 500 eV (PAW, Γ point, dipole correction) then relaxed it for up to 12 steps, towards 0.12 eV/Å. Atoms tagged 0 stayed where the potentials put them, and those tagged 2 moved as one body. The undoped stacks' and crystalline oxides' values were calculated beforehand in our DFT code, with the same PAW files. A threshold shift is the vacuum step of a blank, which is the same stack with a layer of HfO₂, less this stack's. The learned potential is poor for open 4f shells, so it melted Y in place of Sm, and only the DFT relaxation tells the two apart. There Sm is trivalent, with its 4f electrons held in the core, so their levels are left out of the gap.", "check_against_measurements": "This method missed its check: for six elements, differences between mean shifts were 0.32 V off, where 0.25 was allowed and predicting no change gives 0.44. That supports a large change's direction, and not its size. The other quantities are unchecked. No measured shift was compared for Sm.", "limits": "There is no silicon channel, gate metal or fixed charge, and the layer was put at the interface by hand. The potentials have no explicit long-range electrostatics. PET-MAD's energies favour large dipoles more than r²SCAN's do, so it probably exaggerates differences between layers. The slab's free faces can set its gap. The melt's height is fixed by an assumed volume for each oxide, which the added thickness mostly repeats.", "note": "This is one small glass. Its step scatters from glass to glass by 0.6 to 1.2 V, depending on the layer, so only the mean of many is a prediction. A state's shares are as our DFT code divides it among the atoms, and another division would give other shares.", "caution": "Some of these results are doubtful; see the notes after them.", "zero_of_the_shifts": "The blank only adds HfO₂ to HfO₂, which should shift nothing, yet its vacuum step lies 0.26 ± 0.05 V from that of the stack with no layer, for an unknown cause. So the zero of these shifts is unsure by about that much, and those from the blank were mostly more negative than the measured ones.", "threshold_shift_of_all_cells_V": {"mean": -0.351, "standard_error": 0.07, "cells": 128, "mean_from_the_stack_with_no_layer": -0.087}, "r2SCAN": {"vacuum_step_hafnia_less_silica_eV": -0.336, "slab_gap_eV": 4.293, "highest_filled_state_shares": {"O": 0.95, "Si": 0.0, "Hf": 0.04, "Ta": 0.0, "Sm": 0.0}, "lowest_empty_state_shares": {"O": 0.46, "Si": 0.04, "Hf": 0.21, "Ta": 0.19, "Sm": 0.11}, "threshold_shift_V": -1.249, "largest_force_left_eV_per_angstrom": 0.826, "dopants": {"Sm": {"effective_coordination_number": 5.67, "oxygen_bond_angstrom": 2.345, "share_of_its_oxygens_on_Si": 0.23, "share_of_its_oxygens_on_Hf": 0.62}, "Ta": {"effective_coordination_number": 4.28, "oxygen_bond_angstrom": 1.883, "share_of_its_oxygens_on_Si": 0.11, "share_of_its_oxygens_on_Hf": 0.44}}, "Si_O_Si_bridges": 44, "oxygens_on_one_Si": 8, "O_O_bonds": 0}, "structure_from_the_learned_potentials": {"cell_angstrom": [10.5, 10.5, 30.0], "elements": "O O Si O O O O Si O O O Si O O O Si O Si Si O O O O O O O Si O Si Si O O O Si O O Si O Si O Si O O O O Si O O Si O Si O O O O Si O O Si O O Si Si O O Si Si O Si Si O O O Hf O Hf O Hf Hf Hf Hf Hf O O O O O Hf O O O O O O O Hf O Hf O Hf O Hf O O Hf O Hf O Hf O O O Hf O O O O Hf O O O O O Hf O Hf Hf O O O Hf O Hf O O O O Hf O Hf O O O O O Ta O Sm O O O Sm O Sm Sm O Ta O Sm O O O O O Sm O", "tags": "0111011001111001111101001101100101010000011001100000110001111011000011011112221212222212111212112221222111221211112221221212112112111111222221211111111111111111111111", "positions_angstrom": [[8.967, 6.445, 8.508], [9.74, 9.628, 12.854], [2.046, 1.936, 14.221], [4.842, 6.728, 10.11], [9.405, 0.626, 8.395], [8.555, 6.774, 12.652], [9.304, 4.952, 10.72], [9.169, 3.607, 6.64], [5.308, 5.463, 5.681], [9.127, 4.679, 18.758], [7.063, 9.006, 11.966], [7.258, 7.409, 11.899], [3.819, 7.903, 12.102], [7.286, 8.563, 8.272], [1.901, 3.538, 7.922], [0.553, 10.33, 12.327], [8.392, 0.468, 10.728], [2.064, 4.37, 9.292], [9.626, 10.445, 9.844], [2.88, 9.387, 9.986], [4.008, 9.13, 7.761], [3.682, 4.622, 9.338], [6.119, 5.39, 8.113], [0.86, 5.498, 9.182], [3.935, 0.111, 11.918], [7.589, 0.472, 13.513], [3.455, 10.267, 8.757], [5.98, 3.073, 14.193], [3.095, 9.231, 11.58], [6.698, 5.622, 6.562], [3.082, 10.198, 5.599], [0.427, 0.305, 10.739], [2.336, 0.606, 7.933], [7.464, 0.08, 11.965], [7.866, 4.524, 6.214], [1.117, 1.067, 13.205], [9.377, 0.523, 6.768], [7.292, 7.122, 6.206], [1.704, 3.716, 6.319], [3.676, 7.601, 5.466], [1.979, 0.696, 6.338], [1.72, 9.199, 12.37], [5.994, 6.535, 12.402], [3.804, 6.419, 7.646], [4.608, 0.813, 9.279], [3.097, 3.692, 11.868], [6.165, 1.028, 11.563], [8.884, 2.026, 6.315], [8.414, 7.812, 9.183], [9.402, 3.874, 8.225], [4.685, 5.792, 8.837], [0.396, 0.261, 6.19], [1.884, 3.681, 10.761], [2.584, 3.2, 13.316], [2.661, 4.949, 5.756], [9.754, 5.168, 9.13], [0.123, 4.007, 5.957], [0.06, 5.246, 13.105], [7.39, 3.761, 14.517], [3.714, 5.192, 12.054], [7.542, 7.156, 10.354], [7.172, 8.71, 6.638], [9.107, 5.24, 12.318], [4.213, 2.638, 11.304], [8.358, 9.813, 6.269], [4.127, 9.036, 6.145], [3.829, 6.07, 6.063], [2.122, 2.226, 5.762], [4.549, 6.528, 11.698], [4.714, 1.17, 10.893], [5.762, 9.239, 5.972], [9.58, 8.824, 9.624], [9.029, 7.275, 18.75], [7.366, 8.551, 19.195], [8.338, 2.625, 15.23], [3.859, 9.491, 23.0], [0.357, 5.61, 24.48], [2.106, 1.654, 24.103], [3.922, 8.568, 19.172], [7.354, 4.247, 23.01], [5.634, 5.97, 20.437], [2.107, 6.906, 24.108], [9.097, 5.657, 22.528], [7.359, 8.055, 24.534], [9.095, 0.406, 22.516], [0.357, 8.052, 24.53], [3.865, 9.811, 20.854], [0.356, 4.244, 23.005], [7.354, 9.782, 20.894], [9.014, 9.87, 18.898], [1.996, 4.672, 18.868], [5.61, 8.376, 22.719], [3.811, 4.551, 20.843], [2.106, 5.656, 22.524], [2.478, 7.136, 18.486], [9.822, 1.832, 16.148], [7.354, 2.802, 24.532], [7.356, 9.493, 23.0], [9.103, 3.13, 22.716], [9.112, 5.925, 20.403], [9.106, 8.376, 22.716], [0.355, 9.492, 23.001], [7.351, 0.36, 24.474], [0.297, 4.498, 20.851], [9.104, 0.598, 20.433], [0.274, 1.841, 20.485], [9.102, 1.656, 24.102], [5.605, 3.13, 22.718], [2.116, 0.731, 20.392], [5.608, 5.658, 22.526], [3.841, 1.844, 20.626], [7.355, 8.249, 16.999], [3.334, 5.864, 16.968], [1.092, 2.403, 15.432], [3.858, 0.357, 24.473], [2.108, 3.127, 22.713], [0.357, 2.8, 24.525], [0.41, 3.345, 19.141], [5.604, 0.407, 22.514], [3.857, 8.051, 24.53], [7.397, 7.089, 20.652], [2.107, 8.377, 22.716], [0.431, 7.033, 20.473], [5.608, 6.906, 24.112], [5.61, 7.38, 18.889], [3.832, 3.393, 19.097], [5.604, 1.652, 24.103], [2.259, 9.941, 18.838], [3.833, 7.1, 20.673], [0.348, 0.359, 24.472], [5.575, 0.738, 20.378], [6.364, 8.541, 14.49], [2.144, 5.975, 20.418], [7.392, 4.55, 20.829], [5.634, 0.084, 15.97], [9.51, 2.212, 18.104], [7.353, 5.61, 24.49], [9.105, 6.907, 24.112], [3.853, 2.799, 24.532], [3.857, 4.243, 23.007], [2.104, 0.404, 22.52], [9.808, 7.254, 15.363], [3.856, 5.609, 24.482], [5.55, 4.664, 18.928], [2.132, 2.121, 18.725], [0.39, 5.814, 14.89], [10.21, 4.733, 16.158], [0.382, 8.618, 18.976], [9.674, 10.448, 15.934], [7.414, 1.751, 20.311], [8.141, 4.204, 13.085], [8.495, 6.13, 16.89], [4.878, 6.767, 16.2], [5.482, 1.074, 14.026], [7.281, 3.326, 18.891], [3.932, 9.042, 17.076], [5.665, 8.53, 16.169], [2.146, 6.084, 15.386], [3.892, 0.718, 17.063], [5.285, 1.987, 18.561], [3.748, 3.987, 17.114], [7.342, 4.973, 15.588], [3.326, 1.173, 14.88], [0.383, 9.823, 20.84], [8.589, 9.212, 14.61], [5.636, 9.879, 18.917]]}, "structure_after_r2SCAN": {"cell_angstrom": [10.5, 10.5, 30.0], "elements": "O O Si O O O O Si O O O Si O O O Si O Si Si O O O O O O O Si O Si Si O O O Si O O Si O Si O Si O O O O Si O O Si O Si O O O O Si O O Si O O Si Si O O Si Si O Si Si O O O Hf O Hf O Hf Hf Hf Hf Hf O O O O O Hf O O O O O O O Hf O Hf O Hf O Hf O O Hf O Hf O Hf O O O Hf O O O O Hf O O O O O Hf O Hf Hf O O O Hf O Hf O O O O Hf O Hf O O O O O Ta O Sm O O O Sm O Sm Sm O Ta O Sm O O O O O Sm O", "tags": "0111011001111001111101001101100101010000011001100000110001111011000011011112221212222212111212112221222111221211112221221212112112111111222221211111111111111111111111", "positions_angstrom": [[8.967, 6.445, 8.508], [9.733, 9.949, 12.988], [1.995, 2.209, 14.139], [4.891, 6.761, 10.08], [9.405, 0.626, 8.395], [8.602, 6.861, 12.651], [9.33, 4.999, 10.76], [9.169, 3.607, 6.64], [5.308, 5.463, 5.681], [9.096, 5.592, 18.593], [7.184, 9.103, 12.184], [7.314, 7.527, 11.958], [3.736, 7.964, 12.043], [7.286, 8.563, 8.272], [1.901, 3.538, 7.922], [0.543, 10.538, 12.332], [8.357, 0.406, 10.661], [2.061, 4.376, 9.281], [9.631, 10.43, 9.829], [2.829, 9.411, 9.975], [4.008, 9.13, 7.761], [3.68, 4.632, 9.331], [6.119, 5.39, 8.113], [0.86, 5.498, 9.182], [3.867, 0.213, 11.866], [7.63, 0.859, 13.396], [3.455, 10.267, 8.757], [6.133, 3.377, 14.225], [3.038, 9.325, 11.58], [6.698, 5.622, 6.562], [3.082, 10.198, 5.599], [0.402, 0.382, 10.714], [2.336, 0.606, 7.933], [7.492, 0.177, 11.972], [7.866, 4.524, 6.214], [1.086, 1.354, 13.103], [9.377, 0.523, 6.768], [7.292, 7.122, 6.206], [1.704, 3.716, 6.319], [3.676, 7.601, 5.466], [1.979, 0.696, 6.338], [1.684, 9.378, 12.408], [5.998, 6.716, 12.439], [3.804, 6.419, 7.646], [4.608, 0.813, 9.279], [3.16, 3.8, 11.808], [6.158, 1.01, 11.461], [8.884, 2.026, 6.315], [8.414, 7.812, 9.183], [9.402, 3.874, 8.225], [4.685, 5.792, 8.837], [0.396, 0.261, 6.19], [1.917, 3.694, 10.747], [2.648, 3.421, 13.268], [2.661, 4.949, 5.756], [9.754, 5.168, 9.13], [0.123, 4.007, 5.957], [0.247, 5.594, 13.054], [7.556, 3.87, 14.72], [3.786, 5.285, 11.983], [7.537, 7.288, 10.4], [7.172, 8.71, 6.638], [9.259, 5.369, 12.378], [4.288, 2.705, 11.316], [8.358, 9.813, 6.269], [4.127, 9.036, 6.145], [3.829, 6.07, 6.063], [2.122, 2.226, 5.762], [4.582, 6.648, 11.674], [4.707, 1.211, 10.863], [5.762, 9.239, 5.972], [9.615, 8.808, 9.594], [8.823, 8.167, 18.515], [7.226, 9.506, 19.023], [8.493, 2.621, 15.3], [3.732, 10.498, 22.81], [0.23, 6.616, 24.29], [1.979, 2.661, 23.913], [3.803, 9.463, 19.03], [7.227, 5.254, 22.82], [5.525, 6.907, 20.239], [1.98, 7.913, 23.918], [8.97, 6.664, 22.338], [7.232, 9.061, 24.344], [8.968, 1.413, 22.326], [0.23, 9.059, 24.34], [3.72, 10.764, 20.683], [0.229, 5.25, 22.815], [7.208, 10.762, 20.696], [8.804, 10.831, 18.691], [1.934, 5.588, 18.698], [5.482, 9.383, 22.529], [3.698, 5.512, 20.678], [1.978, 6.663, 22.334], [2.423, 8.0, 18.335], [10.02, 2.293, 16.377], [7.227, 3.808, 24.342], [7.229, 10.5, 22.81], [8.976, 4.137, 22.526], [8.988, 6.903, 20.208], [8.979, 9.383, 22.526], [0.228, 10.498, 22.811], [7.224, 1.366, 24.284], [0.212, 5.522, 20.686], [9.0, 1.61, 20.21], [0.175, 2.854, 20.459], [8.975, 2.663, 23.912], [5.478, 4.137, 22.528], [1.972, 1.653, 20.23], [5.481, 6.665, 22.336], [3.707, 2.786, 20.484], [7.276, 9.016, 16.636], [3.306, 6.542, 16.921], [1.122, 2.804, 15.354], [3.731, 1.364, 24.283], [1.981, 4.134, 22.523], [0.23, 3.807, 24.335], [0.303, 4.306, 19.058], [5.477, 1.414, 22.324], [3.73, 9.058, 24.34], [7.279, 8.091, 20.494], [1.98, 9.384, 22.526], [0.297, 8.004, 20.198], [5.481, 7.912, 23.922], [5.525, 8.317, 18.67], [3.672, 4.263, 19.006], [5.477, 2.659, 23.913], [2.239, 10.901, 18.603], [3.736, 8.055, 20.528], [0.221, 1.366, 24.282], [5.478, 1.675, 20.219], [5.664, 9.425, 14.26], [2.017, 6.952, 20.23], [7.214, 5.559, 20.554], [5.681, 0.812, 16.034], [9.433, 2.979, 18.179], [7.226, 6.617, 24.3], [8.978, 7.914, 23.922], [3.726, 3.806, 24.342], [3.73, 5.25, 22.817], [1.976, 1.411, 22.33], [9.753, 7.856, 15.21], [3.729, 6.616, 24.292], [5.263, 5.664, 18.651], [1.94, 3.027, 18.6], [0.421, 6.441, 14.772], [10.285, 5.326, 16.023], [0.256, 9.596, 18.548], [10.136, 10.863, 16.342], [7.289, 2.724, 20.106], [8.409, 4.409, 13.378], [8.391, 6.852, 16.698], [4.895, 7.369, 16.117], [5.381, 1.363, 13.918], [7.091, 4.221, 18.486], [3.803, 9.755, 16.893], [5.426, 9.244, 16.04], [2.124, 6.842, 15.332], [3.804, 1.567, 16.998], [5.169, 2.915, 18.454], [3.56, 4.635, 16.937], [7.426, 4.865, 16.057], [3.224, 1.396, 14.785], [0.263, 10.815, 20.559], [8.622, 10.018, 14.899], [5.462, 10.81, 18.744]]}, "notes_on_the_results": {"known_limit": "Where our DFT code holds a lanthanide's 4f shell in the core, it uses pslibrary's PAW files with an added f projector. That projector was set by agreement with VASP, so a repeat in VASP isn't wholly independent. "}, "run_times": ["melt and quench of 2 cells with the learned potential PET-MAD, 64 runs (166 atoms): 3,091 to 5,809 s each on 4 vCPUs (AMD EPYC, Intel Xeon).", "r²SCAN relaxation in our DFT code, 128 runs (166 atoms): 147 to 1,119 s each on 16 vCPUs (AMD EPYC, Intel Xeon).", "HSE06 single point in our DFT code, 4 runs (166 atoms): 480 to 665 s each on 16 vCPUs (AMD EPYC)."]}